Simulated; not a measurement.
{"formula": "BiNiTaO6", "space_group": "P4_2nm", "property": "dielectric response", "method": {"name": "r²SCAN+U (U = 2.4 eV on Ni) finite displacements for the vibrations and the Born charges, by forces and Berry phases, and HSE06 perturbation theory for the electronic permittivity, at 0 K, in its magnetic order and averaged over that order's domains", "program": "dft", "known_error": "In our tests of this method on magnetic insulators in which HSE06 gave a value, most of them with a U, the electronic permittivity was typically 5% from the measured one (12 crystals, whose mean errors reached 10%), and the static one typically 7% (15, many measured at room temperature, whose mean errors reached 21%)."}, "notes": ["Perturbation theory here doesn't take r²SCAN with spin, so the electronic permittivity is HSE06's, on the same structure.", "r²SCAN can greatly overstate the polar distortion of a salt of Pb or Bi, and the frequencies and the static permittivity may then be well off.", "The indices and the reflectance, at normal incidence, hold well below the gap and above the vibrations, and the polarisability is by Clausius and Mossotti's relation. A single permittivity is a mean over directions, and the single index and the reflectance follow from the mean electronic permittivity. The principal indices are listed lowest first, and the birefringence is their spread.", "Tensors have x along a and y in the plane of a and b, and a Born tensor is that of the atom at its site's listed position, with a row for each direction of the field. An element's sites are numbered in the structure's order.", "The listed frequencies are harmonic, at Γ and transverse, with each degenerate set given once. Stability away from Γ wasn't calculated.", "The static permittivity is for a cell that keeps its shape, so it leaves out any part from a piezoelectric strain.", "The values leave out spin–orbit coupling.", "The remaining notes are on the crystal's structure and ground state.", "In our tests on oxides of divalent Mn or Ni, the gap in r²SCAN with a U was mostly too narrow, by up to 1.8 eV.", "r²SCAN+U can choose the wrong magnetic order, or give one to a crystal that really has none."], "values": {"static_permittivity": 22.2, "electronic_permittivity": 5.26, "ionic_permittivity": 17.0, "refractive_index": 2.29, "principal_refractive_indices": [2.231, 2.231, 2.414], "birefringence": 0.183, "reflectance_below_the_gap": 0.154, "electronic_polarisability_Å3_per_formula_unit": 15.1, "static_permittivity_tensor": [[23.3, 0, 0], [0, 23.3, 0], [0, 0, 20.0]], "electronic_permittivity_tensor": [[4.98, 0, 0], [0, 4.98, 0], [0, 0, 5.83]], "born_charges_e": [{"site": "Bi", "mean": 5.27, "tensor": [[5.12, -0.74, 0], [-0.74, 5.12, 0], [0, 0, 5.56]]}, {"site": "Ni", "mean": 2.19, "tensor": [[2.1, -0.45, 0], [-0.45, 2.1, 0], [0, 0, 2.37]]}, {"site": "Ta", "mean": 7.47, "tensor": [[7.09, -0.96, 0], [-0.96, 7.09, 0], [0, 0, 8.22]]}, {"site": "O1", "mean": -2.59, "tensor": [[-2.46, -1.17, 0.94], [-1.17, -2.46, 0.94], [0.7, 0.7, -2.85]]}, {"site": "O2", "mean": -2.43, "tensor": [[-1.88, -0.58, -0.5], [-0.58, -1.88, -0.5], [-0.56, -0.56, -3.52]]}, {"site": "O3", "mean": -2.44, "tensor": [[-2.81, -1.54, -0.18], [-1.54, -2.81, -0.18], [-0.22, -0.22, -1.71]]}], "infrared_active_frequencies_cm-1": [54, 130, 160, 179, 217, 220, 230, 250, 254, 275, 344, 390, 438, 447, 457, 490, 520, 532, 587, 606, 626, 782], "permittivity_that_each_adds": [0.03, 0.83, 0.01, 4.44, 0.27, 2.0, 0.16, 0.17, 2.52, 0.06, 4.08, 0.04, 0.01, 0.42, 0.01, 0.9, 0.28, 0.11, 0.07, 0.55, 0.0, 0.01], "other_optical_frequencies_cm-1": [114, 126, 184, 187, 224, 246, 300, 355, 377, 436, 492, 587, 621, 637, 795], "highest_polar_longitudinal_frequency_cm-1": 787}, "structure": {"cell": {"a": 4.785, "c": 9.419}, "sites": [["Bi", "2a", 0, 0, 0], ["Ni", "2a", 0, 0, 0.3305], ["Ta", "2a", 0, 0, 0.6623], ["O", "4c", 0.1908, 0.1908, 0.5063], ["O", "4c", 0.1938, 0.1938, 0.8244], ["O", "4c", 0.2036, 0.2036, 0.1674]], "relaxed_in": "r²SCAN+U (U = 2.4 eV on Ni)", "starting_structure": "a calculated one from the Alexandria database"}, "ground_state": {"method": "r²SCAN+U", "program": "dft", "energy_above_hull_meV_per_atom": 60, "magnetic_order": "antiferromagnetic"}, "notes_on_the_results": {"notes": ["Of the 17.0 that the ions add to the mean permittivity, 4.44 comes from the vibration at 179 cm⁻¹ (kinetic energy 40% Ni, 29% O and 28% Ta), 4.08 from that at 344 cm⁻¹ (80% O and 10% Ni) and 2.52 from that at 254 cm⁻¹ (81% O and 14% Ni). The lowest vibration that adds 0.1 or more is at 130 cm⁻¹ (41% Ni, 24% Bi, 22% Ta and 13% O), and adds 0.83. The polar vibrations' mean frequency, weighted by what each adds and taken over inverse squares, is 228 cm⁻¹.", "The lowest optical vibration's kinetic energy is 50% Bi and 47% Ta, and the highest one's 99% O.", "For comparison, the crystal was relaxed again and calculated wholly in PBEsol, with a U of 6.2 eV on Ni. Its volume there is 0.2% larger. Its gap on the k-mesh is then 1.20 eV. That gives a mean electronic permittivity of 6.59 and a static one of 23.7, with the lowest vibration at 51 cm⁻¹. That relaxation, and any run in PBEsol with phonons or Berry phases, count in this record's times, but not in its values."]}, "run_times": {"this_property": ["r²SCAN+U finite-difference Γ-point phonons with their ground state (36 atoms, 32 k-points, spin-polarised): 94 min on 16 vCPUs (Intel Xeon).", "r²SCAN+U single point with Berry-phase polarisation, 55 runs (36 atoms, 54 k-points, spin-polarised): 29 s to 2.1 min each on 16 vCPUs, summing to 66 min.", "HSE06 single point (36 atoms, 12 k-points, spin-polarised): 3.4 min on 16 vCPUs (Intel Xeon).", "HSE06 DFPT permittivity and Born charges with their ground state (36 atoms, 12 k-points, further k-points of its own for the field's response, spin-polarised): 13 min on 32 vCPUs (AMD EPYC).", "PBEsol+U single point (36 atoms, 24 k-points, spin-polarised): 47 s on 4 vCPUs (AMD EPYC).", "PBEsol+U single point (36 atoms, 90 k-points, spin-polarised): 32 s on 16 vCPUs (AMD EPYC).", "PBEsol+U relaxation (36 atoms, 24 k-points, spin-polarised, 5 steps): 22 s on 16 vCPUs (AMD EPYC).", "PBEsol+U single point with band energies, 3 runs (36 atoms, 90 k-points, spin-polarised): from 39 s (bands at 10 k-points) to 76 s (bands at 74 k-points) on 16 vCPUs (AMD EPYC), summing to 2.6 min.", "PBEsol+U DFPT Γ-point phonons, permittivity and Born charges with their ground state (36 atoms, 60 k-points, further k-points of its own for the field's response, spin-polarised): 13 min on 16 vCPUs (Intel Xeon).", "Together these used 55 vCPU-hours."]}}